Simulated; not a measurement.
{"formula": "Ga2O3", "crystal": "β-Ga2O3", "space_group": "C2/m", "property": "how much a point defect lowers the lattice thermal conductivity", "of": {"defect": "Cr on Ga's site", "site": "4i (0.3412, 0, 0.1853)", "charge": 1, "unpaired_electrons": 2, "guest's_distance_from_that_site_in_r²SCAN_Å": 0.03, "masses_amu": {"Cr": 52.0, "Ga": 69.7}, "1e20_per_cm3_as_percent_of_the_atoms": 0.11}, "series": ["Defects on Ga's site in β-Ga2O3, at a charge of +1, as scatterers of heat", "Cr on Ga's site in β-Ga2O3, at each charge, as a scatterer of heat", "Cr on Ga's site in different crystals, at a charge of +1, as a scatterer of heat"], "method": {"programs": "VASP 6.6.1 for the forces, phono3py 4.13 for three-phonon scattering and the Boltzmann equation, FourPhonon 1.3 for four-phonon scattering, and our own scripts for the sum over the three lowest branches, isotope scattering (by Tamura's formula), relaxations, force constants and T-matrix", "steps": ["The defect's spin and starting structure were taken from a separate search of ours in VASP, among several structures. By that search's energies in r²SCAN, set against HSE06's band edges, this is its stable charge for Fermi levels from 0.59 to 1.68 eV above the valence-band top, in a gap of 4.2 eV.", "It was relaxed in r²SCAN in supercells of 90 and 160 sites, and from r²SCAN's structure in HSE06 and in PBEsol in 90, each at that method's own lattice constants, in a uniform background charge, with its spin held. Its distances and stretching constants are given for the large supercell in r²SCAN, and for the small one in the other two. ", "In each of those, force constants were calculated for the guest and its first neighbours, and for any far-moved or spin-bearing atoms and their neighbours, by moves of ±0.02 Å, with symmetry used for equivalent atoms. In r²SCAN's small supercell that was done for the nearest 16 atoms, out to about the second neighbours, and every method takes the outer ones' part from there. HSE06 and PBEsol take the change from the small supercell to the large one from r²SCAN. Further out, to about 9 Å, the change in the force constants comes from the defect's strain and the pure crystal's third-order constants.", "Each phonon's rate of scattering is the T-matrix's, which holds to all orders for one defect in an endless crystal (after Mingo and others, 2010). It's averaged over the defect's orientations, multiplied by the concentration, and added to the phonon's other rates. A rate that is given for a frequency is a weighted mean over the phonons within about 12% of it, each scaled to it as the fourth power (or within about 20% and as the square, for the pure crystal's). So near a sharp resonance it can be far from the rate at that very frequency. Mass and bonds interfere, so their separate parts don't add up to the whole. A resonance here is a frequency at which one scattering channel's phase shift rises through an odd multiple of π/2, where that channel scatters as strongly as it can. It may be sharp or very broad, and is counted only if the shift goes on by at least 0.1π before it falls back. The shifts are found with the crystal's spectrum smoothed over about 0.2% of its highest frequency, so a resonance that needs a sharper feature of that spectrum, such as a flat band's edge, isn't counted. In 200 tests on coarser grids of frequencies and wavevectors, 96% gave the same result within 3%. In the others the lowest resonance moved by up to 60%, or was found on only one grid.", "The pure crystal was relaxed in each method, at 0 K and with no thermal expansion. HSE06's was relaxed in r²SCAN with the hybrid's change in the forces and stress added, as found in a supercell of 90 atoms.", "Its harmonic force constants come from moving each atom by ±0.02 Å, in r²SCAN in a supercell of 160 atoms. HSE06's and PBEsol's are those, plus the method's own difference from r²SCAN in 90 atoms. Each supercell has one k-point, away from Γ, and a cutoff of 420 eV. The dipoles' long-range part has VASP's Born charges in PBEsol, and the electronic permittivity in r²SCAN from our DFT code. It's multiplied by 1.05 in HSE06 and 0.91 in PBEsol, as fitted to their distant force constants.", "Its third- and fourth-order constants were fitted to the forces in small, randomly shaken supercells, in r²SCAN and in PBEsol. HSE06 has no fit of its own. It takes r²SCAN's, with the third order multiplied by 0.99, the ratio of the two methods' cubic forces in one shaken supercell.", "The conductivity is the lattice's alone, with three-phonon, four-phonon and natural isotope scattering, and is a mean over directions unless one is named. Relaxation times were summed over a mesh of 2,990 wavevectors, except in the three lowest branches, which our own script summed over 6,000 distinct ones that crowd towards Γ. There the three- and four-phonon rates are interpolated, with the three-phonon ones near Γ calculated on meshes two and four times as fine. For longer waves than were calculated, both are taken to fall as the square of the frequency. What the full solution of the Boltzmann equation adds to the relaxation times' result was taken from a mesh of 126 wavevectors, and the tunnelling between branches was added."], "known_error": "This method missed our pass mark against measurements at 300 K. For 11 impurities that give few free carriers, r²SCAN's added thermal resistivity is typically off by a factor of 1.6, either way, where the mark was 1.5. The worst three are off by 2.5 to 3, and the conductivity itself typically by 22%. Of 21 pairs of their samples that differ clearly, 15 are in the right order. A twelfth impurity gave no result. No oxide is in that check. It's much worse for dopants that give free carriers. For five in Si, 3C-SiC and GaN, the measured added resistivity is typically four times r²SCAN's, and can be far more, probably because the carriers' own scattering is left out. So these values aren't those of a crystal with that many free carriers. The change in the force constants is cut off beyond the nearest atoms, in every method alike. Against r²SCAN's own forces for a frozen sound wave, on ten dopants, that put the bonds' part of the scattering off by about 10% in the middle of the acoustic band, and by a typical factor of 1.5 (2.7 at worst) at the lowest frequencies tested, either way. Against published calculations of 12 defects, r²SCAN's added resistivity is within 40% for nine. For three shallow dopants it's about two to four times smaller than theirs, which we haven't explained."}, "results": {"r²SCAN": {"mean_conductivity_at_300_K_without_free_carriers_W_per_m_K": {"pure": 19.0, "1e17 per cm³": 19.0, "1e18 per cm³": 19.0, "1e19 per cm³": 18.8, "1e20 per cm³": 17.1, "1e21 per cm³": 11.3}, "defects_per_cm3_that_lower_it_by": {"a tenth": 1e+20, "half": "over 1e21"}, "with_1e20_defects_per_cm3": {"fall_at_300_K_percent": 10, "added_thermal_resistivity_at_300_K_m_K_per_kW": 5.9, "conductivity_at_300_K_with_part_of_the_scattering_W_per_m_K": {"the change of mass alone": 18.9, "the change of the bonds alone": 17.1}, "other_conductivities_W_per_m_K": {"along a, at 300 K": {"pure": 14.1, "with_defects": 12.8}, "along b, at 300 K": {"pure": 24.5, "with_defects": 21.6}, "across a and b, at 300 K": {"pure": 18.6, "with_defects": 16.9}, "at 200 K": {"pure": 32.5, "with_defects": 27.3}, "at 400 K": {"pure": 13.6, "with_defects": 12.6}, "at 600 K": {"pure": 8.71, "with_defects": 8.32}, "with boundaries that limit free paths to 20 nm, at 300 K": {"pure": 6.17, "with_defects": 5.67}, "with boundaries that limit free paths to 100 nm, at 300 K": {"pure": 10.2, "with_defects": 9.07}, "with boundaries that limit free paths to 1000 nm, at 300 K": {"pure": 15.0, "with_defects": 13.3}}, "below_which_half_of_the_heat_is_carried_by_relaxation_times_at_300_K": {"frequency_THz": {"pure": 2.3}, "free_path_nm": {"pure": 79}}, "mean_scattering_rates_of_phonons_at_300_K_per_ns": {"1 THz": {"by_the_defects": 0.38, "by_their_mass_alone": 0.0051, "by_their_bonds_alone": 0.38, "in_the_pure_crystal": 16}, "1.5 THz": {"by_the_defects": 2.2, "by_their_mass_alone": 0.027, "by_their_bonds_alone": 2.3, "in_the_pure_crystal": 36}, "2 THz": {"by_the_defects": 9.9, "by_their_mass_alone": 0.098, "by_their_bonds_alone": 10, "in_the_pure_crystal": 63}, "3 THz": {"by_the_defects": 43, "by_their_mass_alone": 0.47, "by_their_bonds_alone": 49, "in_the_pure_crystal": 130}, "4 THz": {"by_the_defects": 38, "by_their_mass_alone": 3.6, "by_their_bonds_alone": 36, "in_the_pure_crystal": 210}, "6 THz": {"by_the_defects": 45, "by_their_mass_alone": 7.8, "by_their_bonds_alone": 39, "in_the_pure_crystal": 320}}}, "lowest_resonance": {"frequency_THz": 3.4}, "the_guest's_neighbours": [{"to": "1 O", "distance_Å": 1.86, "stretching_constant_eV_per_Å2": 8.2}, {"to": "2 O", "distance_Å": 1.88, "stretching_constant_eV_per_Å2": 5.2}, {"to": "1 O", "distance_Å": 1.97, "stretching_constant_eV_per_Å2": 3.9}, {"to": "2 O", "distance_Å": 2.03, "stretching_constant_eV_per_Å2": 3.4}], "Ga's_neighbours_in_the_pure_crystal": [{"to": "3 O", "distance_Å": 1.95, "stretching_constant_eV_per_Å2": 6.1}, {"to": "1 O", "distance_Å": 2.01, "stretching_constant_eV_per_Å2": 3.3}, {"to": "2 O", "distance_Å": 2.08, "stretching_constant_eV_per_Å2": 1.2}], "principal_stiffnesses_against_moving_that_atom_alone_eV_per_Å2": {"Cr": [22.3, 23.7, 26.1], "Ga in the pure crystal": [13.7, 18.4, 19.8]}}, "HSE06": {"mean_conductivity_at_300_K_without_free_carriers_W_per_m_K": {"pure": 16.4, "1e17 per cm³": 16.4, "1e18 per cm³": 16.4, "1e19 per cm³": 16.1, "1e20 per cm³": 14.3, "1e21 per cm³": 8.96}, "defects_per_cm3_that_lower_it_by": {"a tenth": 6.9e+19, "half": "over 1e21"}, "with_1e20_defects_per_cm3": {"fall_at_300_K_percent": 13, "added_thermal_resistivity_at_300_K_m_K_per_kW": 9.2, "conductivity_at_300_K_with_part_of_the_scattering_W_per_m_K": {"the change of mass alone": 16.3, "the change of the bonds alone": 14.3}, "other_conductivities_W_per_m_K": {"along a, at 300 K": {"pure": 12.1, "with_defects": 10.7}, "along b, at 300 K": {"pure": 20.9, "with_defects": 17.8}, "across a and b, at 300 K": {"pure": 16.3, "with_defects": 14.3}, "at 200 K": {"pure": 27.7, "with_defects": 22.1}, "at 400 K": {"pure": 11.8, "with_defects": 10.6}, "at 600 K": {"pure": 7.61, "with_defects": 7.15}, "with boundaries that limit free paths to 20 nm, at 300 K": {"pure": 5.65, "with_defects": 5.16}, "with boundaries that limit free paths to 100 nm, at 300 K": {"pure": 9.04, "with_defects": 7.87}, "with boundaries that limit free paths to 1000 nm, at 300 K": {"pure": 13.1, "with_defects": 11.1}}, "below_which_half_of_the_heat_is_carried_by_relaxation_times_at_300_K": {"frequency_THz": {"pure": 2.2}, "free_path_nm": {"pure": 74}}, "mean_scattering_rates_of_phonons_at_300_K_per_ns": {"1 THz": {"by_the_defects": 1.2, "by_their_mass_alone": 0.005, "by_their_bonds_alone": 1.2, "in_the_pure_crystal": 21}, "1.5 THz": {"by_the_defects": 9.1, "by_their_mass_alone": 0.027, "by_their_bonds_alone": 9.6, "in_the_pure_crystal": 47}, "2 THz": {"by_the_defects": 55, "by_their_mass_alone": 0.098, "by_their_bonds_alone": 60, "in_the_pure_crystal": 82}, "3 THz": {"by_the_defects": 57, "by_their_mass_alone": 0.5, "by_their_bonds_alone": 51, "in_the_pure_crystal": 160}, "4 THz": {"by_the_defects": 38, "by_their_mass_alone": 4.1, "by_their_bonds_alone": 37, "in_the_pure_crystal": 280}, "6 THz": {"by_the_defects": 45, "by_their_mass_alone": 8.4, "by_their_bonds_alone": 39, "in_the_pure_crystal": 380}}}, "lowest_resonance": {"frequency_THz": 2.7}, "the_guest's_neighbours": [{"to": "1 O", "distance_Å": 1.85, "stretching_constant_eV_per_Å2": 7.8}, {"to": "1 O", "distance_Å": 1.85, "stretching_constant_eV_per_Å2": 5.2}, {"to": "1 O", "distance_Å": 1.89, "stretching_constant_eV_per_Å2": 4.7}, {"to": "1 O", "distance_Å": 1.96, "stretching_constant_eV_per_Å2": 3.6}, {"to": "1 O", "stretching_constant_eV_per_Å2": 3.1}, {"to": "1 O"}], "Ga's_neighbours_in_the_pure_crystal": [{"to": "2 O", "distance_Å": 1.94, "stretching_constant_eV_per_Å2": 5.8}, {"to": "1 O", "distance_Å": 1.94, "stretching_constant_eV_per_Å2": 5.4}, {"to": "1 O", "distance_Å": 2.01, "stretching_constant_eV_per_Å2": 3.1}, {"to": "2 O", "distance_Å": 2.08, "stretching_constant_eV_per_Å2": 0.8}], "principal_stiffnesses_against_moving_that_atom_alone_eV_per_Å2": {"Cr": [22.6, 23.4, 26.8], "Ga in the pure crystal": [13.3, 17.4, 19.4]}}, "PBEsol": {"mean_conductivity_at_300_K_without_free_carriers_W_per_m_K": {"pure": 17.2, "1e17 per cm³": 17.2, "1e18 per cm³": 17.2, "1e19 per cm³": 17.0, "1e20 per cm³": 15.5, "1e21 per cm³": 10.2}, "defects_per_cm3_that_lower_it_by": {"a tenth": 1e+20, "half": "over 1e21"}, "with_1e20_defects_per_cm3": {"fall_at_300_K_percent": 9.9, "added_thermal_resistivity_at_300_K_m_K_per_kW": 6.4, "conductivity_at_300_K_with_part_of_the_scattering_W_per_m_K": {"the change of mass alone": 17.1, "the change of the bonds alone": 15.5}, "other_conductivities_W_per_m_K": {"along a, at 300 K": {"pure": 12.5, "with_defects": 11.4}, "along b, at 300 K": {"pure": 22.4, "with_defects": 19.8}, "across a and b, at 300 K": {"pure": 16.8, "with_defects": 15.3}, "at 200 K": {"pure": 29.1, "with_defects": 24.5}, "at 400 K": {"pure": 12.3, "with_defects": 11.5}, "at 600 K": {"pure": 7.93, "with_defects": 7.58}, "with boundaries that limit free paths to 20 nm, at 300 K": {"pure": 5.83, "with_defects": 5.35}, "with boundaries that limit free paths to 100 nm, at 300 K": {"pure": 9.48, "with_defects": 8.44}, "with boundaries that limit free paths to 1000 nm, at 300 K": {"pure": 13.8, "with_defects": 12.2}}, "below_which_half_of_the_heat_is_carried_by_relaxation_times_at_300_K": {"frequency_THz": {"pure": 2.2}, "free_path_nm": {"pure": 72}}, "mean_scattering_rates_of_phonons_at_300_K_per_ns": {"1 THz": {"by_their_mass_alone": 0.0059, "in_the_pure_crystal": 18}, "1.5 THz": {"by_their_mass_alone": 0.031, "in_the_pure_crystal": 40}, "2 THz": {"by_their_mass_alone": 0.12, "in_the_pure_crystal": 70}, "3 THz": {"by_the_defects": 44, "by_their_mass_alone": 0.51, "by_their_bonds_alone": 49, "in_the_pure_crystal": 140}, "4 THz": {"by_the_defects": 41, "by_their_mass_alone": 4.1, "by_their_bonds_alone": 38, "in_the_pure_crystal": 230}, "6 THz": {"by_the_defects": 57, "by_their_mass_alone": 6.1, "by_their_bonds_alone": 50, "in_the_pure_crystal": 350}}}, "lowest_resonance": {"frequency_THz": 3.3}, "the_guest's_neighbours": [{"to": "1 O", "distance_Å": 1.85, "stretching_constant_eV_per_Å2": 8.3}, {"to": "2 O", "distance_Å": 1.87, "stretching_constant_eV_per_Å2": 5.6}, {"to": "1 O", "distance_Å": 1.97, "stretching_constant_eV_per_Å2": 3.7}, {"to": "2 O", "stretching_constant_eV_per_Å2": 3.0}], "Ga's_neighbours_in_the_pure_crystal": [{"to": "3 O", "distance_Å": 1.95, "stretching_constant_eV_per_Å2": 5.7}, {"to": "1 O", "stretching_constant_eV_per_Å2": 3.2}, {"to": "2 O", "distance_Å": 2.08, "stretching_constant_eV_per_Å2": 1.2}], "principal_stiffnesses_against_moving_that_atom_alone_eV_per_Å2": {"Cr": [21.6, 22.9, 25.1], "Ga in the pure crystal": [12.6, 16.7, 18.4]}}}, "structure": {"host": {"cell_in_Å": {"r²SCAN": {"a": 12.276, "b": 3.047, "c": 5.822, "β": 103.8}, "HSE06": {"a": 12.285, "b": 3.042, "c": 5.807, "β": 103.736}, "PBEsol": {"a": 12.273, "b": 3.049, "c": 5.811, "β": 103.733}}, "sites_in_r²SCAN": [["Ga", "4i", 0.0907, 0.0, 0.295], ["Ga", "4i", 0.3412, 0.0, 0.1853], ["O", "4i", 0.1647, 0.0, 0.6094], ["O", "4i", 0.1733, 0.0, 0.0629], ["O", "4i", 0.4963, 0.0, 0.7561]], "starting_structure": "a measured one from the Crystallography Open Database"}, "the_guest's_place_in_r²SCAN_as_fractions_of_the_cell": [0.343, 0.001, 0.185], "nearby_atoms_in_r²SCAN_in_Å_from_the_guest_with_x_along_a_and_y_in_the_plane_of_a_and_b": [["Cr", 0.0, 0.0, 0.0], ["O", 1.83, 0.0, 0.3], ["O", -0.34, 1.44, 1.15], ["O", -0.35, -1.45, 1.15], ["O", -1.86, 0.0, -0.65], ["O", 0.15, -1.49, -1.37], ["O", 0.16, 1.49, -1.37], ["Ga", -0.03, 3.06, -0.01], ["Ga", -0.03, -3.06, -0.01], ["Ga", -1.76, -1.53, -2.1], ["Ga", -1.76, 1.53, -2.1], ["Ga", -3.26, 0.0, 0.64], ["Ga", 2.89, -1.54, 0.62], ["Ga", 0.09, -1.52, 2.97], ["Ga", 2.89, 1.54, 0.62], ["Ga", 0.09, 1.51, 2.97], ["O", 1.09, 0.0, 3.22]]}, "notes": {"on all the methods": ["These values are for this defect alone, spread at random, with no clusters or precipitates. The higher concentrations may be far more than the crystal can dissolve.", "A charged defect comes with free carriers or with other defects that balance its charge, and their own scattering is left out, as is any heat that carriers conduct. For a shallow dopant, the free carriers can scatter more than the dopant does.", "The charge's pull on the ions is included only within the supercell. In 16 tests in r²SCAN, carrying it on to 11 Å by Coulomb's law typically raised the added resistivity by about 10% (from −4 to +21%), so it's probably a little low here, unless other charges screen that pull. The rates at the lowest frequencies typically rose by half, and at most nearly threefold, while some others fell. In 56 more tests it moved the lowest resonance by over 10% in about a tenth, and at most by a factor of two.", "Scattering by the defect's spin, or by its hopping between equivalent distortions, is left out.", "In r²SCAN the defect has less symmetry in the small supercell than in the large one. So where HSE06 and PBEsol split neighbours or stiffnesses that are alike in r²SCAN, that's probably their small supercell's doing.", "Spin–orbit coupling is left out.", "In r²SCAN, the added resistivity at 1e20 per cm³ changes by 3.2% without the finest mesh of wavevectors, by relaxation times, and by 49% if the second neighbours' own force constants come from the strain alone. So the change in the bonds reaches far, and some of it probably lies beyond the atoms that were moved.", "One of the pure crystal's shear moduli can be found from its long waves in two ways, which elasticity requires to agree. As speeds of sound, they differ by 8% in r²SCAN, probably from errors in the supercell's most distant force constants. ", "The pure crystal's own force constants and scattering rates were calculated once beforehand, in 1,291 core-hours, which the runs below leave out.", "VASP prints its BRMIX warning once in a charged cell's first, rough run, since that starts from neutral atoms' density. That one is harmless."], "on PBEsol": ["Its highest filled level lies only 0.24 eV below the lowest empty one of that spin. The force constants are sensitive to that gap, and phonons may also scatter by exciting the electrons, which is left out."]}, "run_times": ["r²SCAN relaxation in VASP, 4 runs (90 to 160 atoms): 863 to 4,676 s each on 32 vCPUs (AMD EPYC).", "r²SCAN force constants in VASP, 13 runs (90 to 160 atoms): 2,111 to 7,089 s each on 32 vCPUs (AMD EPYC, Intel Xeon).", "the change in the force constants, and the supercell's stability, 4 runs: 1 to 2 s each on 4 vCPUs (AMD EPYC, Intel Xeon).", "the T-matrix, and the Boltzmann equation in phono3py, 3 runs: 123 to 161 s each on 16 vCPUs (AMD EPYC, Intel Xeon).", "the scattering's phase shifts, for any resonances, 3 runs: 55 to 77 s each on 16 vCPUs (AMD EPYC, Intel Xeon).", "HSE06 relaxation in VASP (90 atoms): 7,790 s on 32 vCPUs (AMD EPYC).", "HSE06 single point, with the orbitals' phases, in VASP (90 atoms): 4,286 s on 32 vCPUs (Intel Xeon).", "HSE06 force constants in VASP, 7 runs (90 atoms): 10,068 to 19,771 s each on 32 vCPUs (AMD EPYC, Intel Xeon).", "PBEsol relaxation in VASP (90 atoms): 1,450 s on 16 vCPUs (Intel Xeon).", "PBEsol force constants in VASP, 2 runs (90 atoms): 1,946 to 4,061 s each on 16 vCPUs (Intel Xeon)."]}